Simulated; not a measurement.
{"step": "Ti(N(CH3)2)2(C2H5)Cl* + H* → Ti(N(CH3)2)2Cl* + C2H6*", "face": "γ-TiAl(110)", "about": "Part of a network of reactions for the thermal atomic layer deposition of TiAl on itself. The slab was cut from the crystal at rev-vdW-DF2's lattice (a = 2.808, c = 4.064 Å), and is 8.4 Å thick, with its lowest 57% of atoms held and Al outermost. Its indices are those of the usual four-atom cell, whose a is √2 times that one. In rev-vdW-DF2 it had the lowest surface energy, by only 1 to 3%, of 8 endings of 5 low-index faces that aren't polar, each in its smallest cell, at chemical potentials midway between those of the film's equilibria with its two neighbouring solids. In rev-vdW-DF2's tests of this slab with Cl, CO and an adatom, a finer k-mesh than the energies' moved an energy of adsorption by up to 0.02 eV (1.3%), a wider cell (where the site was the same) by 0.02 eV (1.4%), and more held layers by 0.09 eV (6.0%), where the percentages are of those energies' mean size. The film is taken to be this form of the crystal, though it may grow in another, or be amorphous. The clean slab has no moment in rev-vdW-DF2, but r²SCAN+rVV10 has a magnetic state that is 5 meV an atom lower, which isn't used.", "method": "Plane-wave PAW DFT in our DFT code. rev-vdW-DF2 made the structures and vibrations, from starts that learned potentials proposed, and r²SCAN+rVV10, optB88-vdW and RPBE are single points on those structures. optB88-vdW is close kin to rev-vdW-DF2, so their agreement shows little, and RPBE has no dispersion, so it binds large fragments too weakly. A star marks what is adsorbed. Each fragment is alone in its cell on a clean face, where a film that grows is crowded and rough. Energies are electronic, with no zero-point energy unless they say so. The slab is Al64Ti48, with its lowest 64 atoms held, in a cell of 1.83 nm² by 30 Å, with a dipole correction. Its k-mesh is 2×2 shifted for structures and 2×2 shifted for energies, which are extrapolated from a Gaussian smearing of 0.2 eV. Each energy had a search for lower electronic states. rev-vdW-DF2's also tested for a magnet, and the other methods have spin only where it found one. Wavenumbers are with the slab held still, so by the reduced mass the stretch of a bond to one of its atoms is too low, by up to about half where that atom is much the lighter. Reactants and products are each at their lowest found, and apart, from runs that aren't among those timed here. Atoms count as bonded within 1.22 times the sum of their covalent radii plus 0.1 Å, and hollows of different stacking aren't told apart.", "search": "The learned potential PET-MAD began 18 scans and 40 guesses with the bonds half made, and refined the lowest, which it also tried at 24 other places. Another learned potential climbed from 32 copies of the lowest tops. DFT tried 3 of the lowest paths, and a lower one may exist. Moves between sites and conformers are taken to be faster than the step. One calculator jumped between all these structures, which is the likely cause of any warning on its trajectory's energy.", "known_errors": ["Against 15 barriers of small molecules on Ru, Rh, Ir and NiAl, derived from measurements (three are those of functionals that match molecular beams, one of them RPBE), the mean absolute error was 0.41 eV (46% of the mean size) in rev-vdW-DF2, 0.50 (55%) in r²SCAN+rVV10, 0.35 (39%) in optB88-vdW and 0.16 (18%) in RPBE. On average rev-vdW-DF2 put the 7 from the gas 0.56 eV (77%) too low, the 5 splittings on the surface 0.29 eV (31%) too low and the 3 recombinations 0.28 eV (22%) too high. In rev-vdW-DF2, 29 differences between them of over 0.2 eV (0.87 on average) were 58% off, and 86% had the right sign. So rev-vdW-DF2 missed our pass mark (0.2 eV and 25%, with differences under 50% off and 85% right in sign). RPBE met it. Trends between faces are barely tested. No measured case had a halogen, a precursor or a large ligand, or was on Mo or a silicide.", "In all 26 whole reactions that were checked against tabulated enthalpies (of metal halides, carbonyls and RuO₄), all four methods put the way from the gaseous precursor to the film too far uphill, by a mean 1.6 to 1.9 eV a molecule (47% to 57% of the mean size). Their spread doesn't show this error, and how it's shared among the steps is unknown.", "A random 162 steps were searched again on PET-MAD alone, about three times as hard and from another seed. In rev-vdW-DF2 its top was over 0.1 eV lower (about 14% of a typical barrier) in 24, and that much higher in 11. Only 10 of the lower ones were converged saddles that lead to the products, and those were at most 0.5 eV lower.", "As a test of the program alone, VASP made r²SCAN+rVV10 single points on the same structures for 1099 steps of smaller fragments without spin. Its barriers differed from our DFT code's by a mean 0.004 eV (0.6% of their mean size), and by at most 0.03."], "outcome": "The top is a saddle that was converged on DFT's forces, with a negative curvature along its mode. DFT relaxations from its two sides gave the structures before and after it. Those could stop at 0.05 eV/Å, so either may be a shelf and no true minimum.", "top_above_the_reactants_eV": {"rev-vdW-DF2": 1.14, "r²SCAN+rVV10": 1.23, "optB88-vdW": 1.13, "RPBE": 0.92, "range": "0.31 eV, 28% of their mean size (0.10 eV without RPBE)"}, "reaction_energy_eV": {"rev-vdW-DF2": -0.21, "r²SCAN+rVV10": -0.13, "optB88-vdW": -0.25, "RPBE": -0.99, "range": "0.86 eV, 218% of their mean size (0.12 eV without RPBE)", "signs": "agree"}, "rates": {"about": "By transition-state theory, at kT/h over the highest in free energy of the top and the two sides, with no tunnelling, diffusion or count of equivalent paths. Where two fragments meet, a constant is per site, and is to be multiplied by both coverages. The adsorbate's atoms vibrate harmonically on a rigid slab, with imaginary modes and those under 50 cm⁻¹ raised to that, which understates the entropy of what is loosely bound.", "°C": [200, 300, 400], "forward": {"rev-vdW-DF2_zero_point_change_to_the_top_eV": -0.05, "rev-vdW-DF2_prefactor_over_the_top_at_300_°C_per_s": "4.2e+13", "log10_rate_constant_per_s": {"rev-vdW-DF2": [1.8, 4.0, 5.5], "r²SCAN+rVV10": [0.9, 3.2, 4.8], "optB88-vdW": [2.0, 4.1, 5.6], "RPBE": [4.3, 6.0, 7.2], "range": [3.4, 2.8, 2.4], "range_without_RPBE": [1.1, 0.9, 0.8]}}, "backward": {"rev-vdW-DF2_zero_point_change_to_the_top_eV": -0.1, "rev-vdW-DF2_prefactor_over_the_top_at_300_°C_per_s": "3.7e+09", "log10_rate_constant_per_s": {"rev-vdW-DF2": [-3.7, -1.4, 0.2], "r²SCAN+rVV10": [-3.7, -1.5, 0.1], "optB88-vdW": [-3.9, -1.6, 0.0], "RPBE": [-9.5, -6.3, -3.9], "range": [5.8, 4.9, 4.1], "range_without_RPBE": [0.2, 0.2, 0.2]}}}, "in_rev-vdW-DF2": {"apart": {"Ti(N(CH3)2)2(C2H5)Cl*": "Ti to 4 Al and 1 Ti; C to 1 Al; N to 1 Al (×2); Cl to 1 Al", "H*": "H to 1 Al and 2 Ti", "Ti(N(CH3)2)2Cl*": "Ti to 4 Al and 1 Ti; N to 1 Al (×2)", "C2H6*": "no bond to the slab"}, "along_the_path": {"before": {"eV_against_the_top_on_the_structures_mesh": -0.43, "parting_Ti1–C2_Å": 2.18, "forming_C2–H28_Å": 2.43, "bonded": "Ti to 4 Al and 1 Ti; N to 1 Al (×2); Cl to 1 Al; H to 1 Al"}, "top": {"eV_against_the_top_on_the_structures_mesh": 0.0, "parting_Ti1–C2_Å": 2.3, "forming_C2–H28_Å": 1.58, "bonded": "Ti to 4 Al and 1 Ti; N to 1 Al (×2); Cl to 1 Al; H to 1 Al"}, "after": {"eV_against_the_top_on_the_structures_mesh": -1.22, "parting_Ti1–C2_Å": 4.32, "forming_C2–H28_Å": 1.1, "bonded": "Ti to 4 Al and 1 Ti; N to 1 Al (×2); Cl to 1 Al"}}, "at_the_top": {"bonds_to_the_slab_Å": {"Ti1–Al(s)": [2.76, 2.92, 2.92, 3.11], "Ti1–Ti(s)": [2.98], "N13–Al(s)": [1.95], "N22–Al(s)": [1.97], "Cl27–Al(s)": [2.42], "H28–Al(s)": [2.0]}, "own_bonds_Å": {"Ti1–C2": 2.3, "C2–C5": 1.52, "Ti1–N13": 2.33, "C9–N13": 1.48, "N13–C14": 1.47, "Ti1–N22": 2.26, "C18–N22": 1.48, "N22–C23": 1.47, "Ti1–Cl27": 2.47, "Ti1–H28": 1.79}, "bader_charge_e": -1.56, "bader_charges_e": {"Ti1": 1.4, "C2": -0.23, "C5": 0.04, "C9": 0.3, "N13": -1.34, "C14": 0.3, "C18": 0.3, "N22": -1.35, "C23": 0.29, "Cl27": -0.77}, "work_function_eV": {"clean": 4.27, "with_it": 3.93}, "d_band_centre_of_the_bonded_atoms_when_clean_eV": 1.13, "largest_move_of_a_slab_atom_Å": 0.18, "wavenumbers_cm-1": "975i 51 67 75 85 101 127 139 148 161 178 180 192 206 212 235 243 253 257 282 294 297 314 318 344 367 392 432 441 491 495 565 790 870 891 894 908 993 1014 1018 1065 1070 1089 1090 1099 1120 1125 1194 1197 1200 1358 1374 1381 1396 1407 1410 1411 1416 1431 1435 1436 1438 1440 1443 1453 1460 1643 2790 2867 2879 2881 2912 2913 2922 2923 2931 2966 2980 2987 2993 2998 3019 3029 3041", "structure_Å": "Ti1 0.00 0.00 1.72; C2 1.35 0.14 3.58; H3 0.87 -0.77 3.96; H4 0.82 1.00 3.99; C5 2.83 0.18 3.95; H6 3.30 1.10 3.60; H7 3.38 -0.66 3.49; H8 2.97 0.12 5.04; C9 0.93 3.03 2.68; H10 0.98 2.89 3.78; H11 0.81 4.12 2.49; H12 1.88 2.72 2.24; N13 -0.21 2.28 2.10; C14 -1.42 2.76 2.80; H15 -2.33 2.40 2.32; H16 -1.43 2.42 3.85; H17 -1.44 3.87 2.81; C18 -0.91 -2.93 2.93; H19 -0.91 -2.55 3.97; H20 -0.68 -4.01 2.95; H21 -1.92 -2.81 2.52; N22 0.09 -2.23 2.10; C23 1.41 -2.69 2.55; H24 1.54 -3.77 2.35; H25 1.53 -2.57 3.64; H26 2.22 -2.14 2.04; Cl27 -2.34 -0.21 2.48; H28 1.71 0.40 2.07; Ti(s) -0.23 -0.02 -1.25; Al(s) -2.56 -0.78 0.13; Al(s) -0.21 2.46 0.16; Al(s) -0.25 -2.47 0.18; Al(s) 2.12 0.78 0.15"}}, "notes": ["Whatever has over nine atoms other than H is in a wider cell than the rest. Each energy is taken against its own cell's clean slab."], "run_times": ["a search for a fragment's poses with the learned potential PET-MAD (139 atoms): 2,155 s on 16 vCPUs (Intel Xeon).", "a search for a step's saddles with the learned potential PET-MAD (140 atoms): 2,310 s on 16 vCPUs (AMD EPYC).", "rev-vdW-DF2 search for a saddle and its ends in our DFT code, with the learned potential PET-MAD choosing the steps, 2 runs (140 atoms): 1,211 to 1,433 s each on 16 vCPUs (AMD EPYC, Intel Xeon).", "rev-vdW-DF2 relaxation of a slab in our DFT code (112 atoms): 58 s on 16 vCPUs (AMD EPYC).", "rev-vdW-DF2 single point on a slab in our DFT code, with a search for lower electronic states, 3 runs (112 to 140 atoms): 33 to 612 s each on 16 vCPUs (AMD EPYC).", "r²SCAN+rVV10 single point on a slab in our DFT code, with a search for lower electronic states, 2 runs (112 to 140 atoms): 129 to 229 s each on 16 vCPUs (AMD EPYC).", "optB88-vdW single point on a slab in our DFT code, with a search for lower electronic states, 2 runs (112 to 140 atoms): 51 to 67 s each on 16 vCPUs (AMD EPYC).", "RPBE single point on a slab in our DFT code, with a search for lower electronic states, 2 runs (112 to 140 atoms): 94 to 248 s each on 16 vCPUs (Intel Xeon).", "searches for saddles and their ends with a learned potential, and not DFT (140 atoms): 25 s on one shared H100.", "rev-vdW-DF2 force constants of an adsorbate by finite differences in our DFT code, 5 runs (140 atoms): 877 to 4,647 s each on 16 vCPUs (AMD EPYC, Intel Xeon)."]}